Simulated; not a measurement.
{"formula": "C16H17NO4", "space_group": "P2_1", "property": "effective masses", "method": {"name": "r²SCAN+rVV10 without spin–orbit coupling or phonons, as the bare bands' conductivity masses, averaged over each edge's carriers at 300 K", "program": "The DFT code and BoltzTraP2 26.3.1"}, "notes": ["A carrier's mass is the harmonic mean over directions.", "The distance to the next band is the least at one k-point, among the states within 0.1 eV of the edge.", "A density-of-states mass gives the effective density of states at 300 K, and can lie under the conductivity mass where a band isn't parabolic.", "Values are capped at 50 mₑ. A heavier mass is only rough, and the interpolation's noise can make it far too light.", "Coordinates of k are in the reciprocal axes of the conventional cell.", "The remaining notes are on the crystal's structure and ground state.", "In a crystal of molecules, the gap in r²SCAN+rVV10 was typically 35 to 45% narrower than by G₀W₀ in our tests."], "caution": "Some of these results are doubtful; see the notes after them.", "values": {"electron_mass_mₑ": 18, "electron_masses_by_direction_mₑ": {"along a": 9.8, "along b": 16, "along c": "over 50"}, "electron_density_of_states_mass_mₑ": 13, "effective_density_of_conduction_states_at_300_K_per_cm3": 1.2e+21, "conduction_bottom_at": "near k = (0, 0.33, 0)", "distance_to_the_next_conduction_band_eV": 0.0, "hole_mass_mₑ": "over 50", "hole_masses_by_direction_mₑ": {"at 2° from a": 24, "along b": "over 50", "at 2° from the normal to the ab plane": "over 50"}, "hole_density_of_states_mass_mₑ": 19, "effective_density_of_valence_states_at_300_K_per_cm3": 2.1e+21, "valence_top_at": "zone-boundary point k = (0.5, 0, −0.5)", "distance_to_the_next_valence_band_eV": 0.0}, "structure": {"cell": {"a": 6.676, "b": 8.521, "c": 11.991, "beta": 91.22}, "sites": [["C", "2a", -0.0075, 0, 0.1609], ["C", "2a", 0.0161, 0.9496, 0.8761], ["C", "2a", 0.0818, 0.0776, 0.2629], ["C", "2a", 0.1239, 0.8743, 0.9744], ["C", "2a", 0.1055, 0.4782, 0.4656], ["C", "2a", 0.157, 0.9757, 0.0772], ["C", "2a", 0.1598, 0.5715, 0.3761], ["C", "2a", 0.2476, 0.3845, 0.52], ["C", "2a", 0.2785, 0.0912, 0.2835], ["C", "2a", 0.3469, 0.906, 0.1309], ["C", "2a", 0.357, 0.5699, 0.3391], ["C", "2a", 0.4335, 0.6812, 0.2539], ["C", "2a", 0.4442, 0.3824, 0.4833], ["C", "2a", 0.4392, 0.0274, 0.2096], ["C", "2a", 0.4623, 0.8617, 0.0263], ["C", "2a", 0.4981, 0.4736, 0.3932], ["H", "2a", -0.047, 0.4817, 0.4951], ["H", "2a", -0.0221, 0.1258, 0.3225], ["H", "2a", 0.0462, 0.8814, 0.8007], ["H", "2a", 0.0836, 0.3904, 0.8179], ["H", "2a", 0.0512, 0.7632, 0.9943], ["H", "2a", 0.0489, 0.6474, 0.3368], ["H", "2a", 0.127, 0.5731, 0.8752], ["H", "2a", 0.1445, 0.443, 0.1094], ["H", "2a", 0.197, 0.1254, 0.8301], ["H", "2a", 0.1537, 0.721, 0.1862], ["H", "2a", 0.2033, 0.0915, 0.0472], ["H", "2a", 0.2081, 0.3145, 0.5917], ["H", "2a", 0.3296, 0.1513, 0.3585], ["H", "2a", 0.3492, 0.9745, 0.6357], ["H", "2a", 0.4385, 0.4768, 0.7405], ["H", "2a", 0.4448, 0.809, 0.4748], ["H", "2a", 0.4956, 0.6225, 0.8394], ["O", "2a", 0.0646, 0.1101, 0.862], ["O", "2a", 0.3302, 0.8389, 0.941], ["O", "2a", 0.3603, 0.3449, 0.9852], ["O", "2a", 0.3836, 0.2047, 0.752], ["N", "2a", 0.2982, 0.761, 0.1912]], "relaxed_in": "r²SCAN+rVV10", "starting_structure": "a measured one from the Crystallography Open Database"}, "ground_state": {"method": "r²SCAN+rVV10", "program": "dft", "energy_above_hull_meV_per_atom": 190, "magnetic_order": "none"}, "notes_on_the_results": {"notes": ["Electrons, whose edge lies at a point near k = (0, 0.33, 0): 9.84 mₑ along a, 15.5 along b and 340 along c, with a harmonic mean of 17.8. Their density-of-states mass, with all bands and valleys, is 12.9 mₑ. At the edge's own wavevector, the next band lies 0.03 eV higher. Among the states within 0.1 eV of the edge, that vertical distance falls to zero.", "Holes, whose edge lies at the zone-boundary point k = (0.5, 0, −0.5): 24.0 mₑ at 2° from a, 140 along b and 290 at 2° from the normal to the ab plane, with a harmonic mean of 57. Their density-of-states mass, with all bands and valleys, is 19.4 mₑ. At the edge's own wavevector, the next band lies 0.01 eV lower. Among the states within 0.1 eV of the edge, that vertical distance falls to zero.", "HSE06 puts the valence top at zone-boundary point k = (0.5, 0, 0), so the holes' masses may differ from these.", "The remaining notes are on the crystal's structure and ground state.", "Its volume ends 8% smaller than in the measured structure from which it began. The calculation leaves out thermal and zero-point expansion."], "on_the_method": {"known_error": "We have no test on crystals of molecules or on bands as narrow as its electrons' and holes', whose masses depend strongly on the functional, and whose real carriers often hop as small polarons."}}, "run_times": {"this_property": ["r²SCAN+rVV10 single point with band energies, 5 runs (76 atoms, 18 k-points): from 10 s (bands at 2 k-points) to 1.9 min (bands at 320 k-points) on 16 vCPUs, summing to 6.2 min.", "BoltzTraP2, band interpolation and Boltzmann transport (76 atoms, 6 bands, 111 irreducible k-points): 2 s on 4 vCPUs (AMD EPYC).", "Together these used 1.7 vCPU-hours."]}}